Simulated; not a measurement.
{"formula": "MgPdF6", "space_group": "R-3", "property": "band gap under pressure", "method": {"name": "r²SCAN, from cells of slightly less and more volume with the shape and atoms relaxed, at 0 K", "program": "dft", "known_error": "In our tests of r²SCAN on nine mostly stiff crystals without moments, the gap's dE/d ln V was on average 1.0 eV from the measured one and its dE/dP 7 meV per GPa, though a soft crystal's error per GPa can be many times that."}, "notes": ["The remaining notes are on the crystal's structure and ground state.", "In our tests on compounds of Rh, Ir, Pd, Pt or Au with oxygen or a halogen, the gap in r²SCAN was typically 30 to 50% narrower than HSE06's, which may itself be too wide."], "values": {"gap_slope_with_pressure_meV_per_GPa": 42.9, "gap_slope_with_log_volume_eV": -1.53, "least_direct_gap_slope_with_log_volume_eV": -1.53, "hydrostatic_bulk_modulus_GPa": 35.7}, "structure": {"cell": {"a": 4.954, "c": 13.546}, "sites": [["Mg", "3a", 0, 0, 0], ["Pd", "3b", 0, 0, 0.5], ["F", "18f", 0.009, 0.3635, 0.2488]], "relaxed_in": "r²SCAN", "starting_structure": "a measured one from the Crystallography Open Database"}, "ground_state": {"method": "r²SCAN", "program": "dft", "energy_above_hull_meV_per_atom": 0, "band_gap_eV": 2.45, "magnetic_order": "none"}, "notes_on_the_results": {"notes": ["With 2% less and more volume (steps of 0.02 in ln V), and the shape and atoms relaxed, the pressure changes by +0.77 and −0.66 GPa, which is a bulk modulus of 35.7 GPa. Each 1% of volume changes a by 0.51% and c by −0.02%.", "The r²SCAN gap changes by +30 meV when squeezed and by −31 meV when stretched, so dE/d ln V is −1.53 eV and dE/dP is 42.9 meV per GPa.", "The gap stays direct, so the least direct gap has nearly the same slope."]}, "run_times": {"this_property": ["r²SCAN relaxation in a fixed cell, 5 runs (8 atoms, 432 k-points): from 4 s (1 step) to 17 s (5 steps) on 16 vCPUs, summing to 51 s.", "r²SCAN single point with band energies, 3 runs (8 atoms, bands at 40 k-points): from 3 s (100 k-points) to 4 s (98 k-points) on 4 vCPUs (AMD EPYC), summing to 11 s.", "Together these used 14 vCPU-minutes."]}}